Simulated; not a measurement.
{"formula": "B2F4", "space_group": "P2_1/c", "property": "effective masses", "method": {"name": "r²SCAN+rVV10 without spin–orbit coupling or phonons, as the bare bands' conductivity masses, averaged over each edge's carriers at 300 K", "program": "The DFT code and BoltzTraP2 26.3.1"}, "notes": ["A carrier's mass is the harmonic mean over directions.", "The distance to the next band is the least at one k-point, among the states within 0.1 eV of the edge.", "Coordinates of k are in the reciprocal axes of the conventional cell.", "The remaining notes are on the crystal's structure and ground state.", "In a crystal of molecules, the gap in r²SCAN+rVV10 was typically 35 to 45% narrower than by G₀W₀ in our tests."], "caution": "Some of these results are doubtful; see the notes after them.", "values": {"electron_mass_mₑ": 2.4, "electron_masses_by_direction_mₑ": {"at 6° from c": 1.9, "along b": 2.4, "at 6° from the normal to the bc plane": 3.4}, "electron_density_of_states_mass_mₑ": 2.3, "effective_density_of_conduction_states_at_300_K_per_cm3": 8.9e+19, "conduction_bottom_at": "Γ", "distance_to_the_next_conduction_band_eV": 0.84, "hole_mass_mₑ": 3.7, "hole_masses_by_direction_mₑ": {"at 10° from [101]": 1.4, "along b": 12, "at 11° from [10−1]": 28}, "hole_density_of_states_mass_mₑ": 10, "effective_density_of_valence_states_at_300_K_per_cm3": 7.9e+20, "valence_top_at": "near k = (0.28, 0, 0.29)", "distance_to_the_next_valence_band_eV": 0.0}, "structure": {"cell": {"a": 4.538, "b": 5.493, "c": 6.409, "beta": 116.88}, "sites": [["B", "4e", 0.147, 0.0321, 0.1399], ["F", "4e", 0.1056, -0.0302, 0.3246], ["F", "4e", 0.425, 0.1448, 0.1811]], "relaxed_in": "r²SCAN+rVV10", "starting_structure": "a measured one from the Crystallography Open Database"}, "ground_state": {"method": "r²SCAN+rVV10", "program": "dft", "energy_above_hull_meV_per_atom": 137, "magnetic_order": "none"}, "notes_on_the_results": {"notes": ["The remaining notes are on the crystal's structure and ground state.", "The crystal's relaxation moved far from the starting structure.", "Its volume ends 16% smaller and its cell's b ends 16% shorter than in the measured structure from which it began. The calculation leaves out thermal and zero-point expansion."], "on_the_method": {"known_error": "We have no test on crystals of molecules or on bands as narrow as its holes', whose masses depend strongly on the functional, and whose real carriers often hop as small polarons."}}, "run_times": {"this_property": ["r²SCAN+rVV10 single point with band energies, 5 runs (12 atoms, 60 k-points): from 7 s (bands at 320 k-points) to 13 s (bands at 289 k-points) on 16 vCPUs (AMD EPYC), summing to 44 s.", "r²SCAN+rVV10 single point with band energies (12 atoms, 60 k-points, bands at 1 k-point): 5 s on 4 vCPUs (AMD EPYC).", "BoltzTraP2, band interpolation and Boltzmann transport (12 atoms, 4 bands, 624 irreducible k-points): 11 s on 4 vCPUs (AMD EPYC).", "Together these used 13 vCPU-minutes."]}}